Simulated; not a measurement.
{"formula": "Co7Pt", "space_group": "Fm-3m", "property": "relaxed structure and formation energy", "method": {"name": "r²SCAN", "program": "dft", "known_error": "On magnetic metals in our tests, it missed measured formation enthalpies by 0.08 eV per atom and volumes by 2% on average. Its competing phases and elements may have used one too. Put on one zero, their energies agreed within 0.13 meV per atom in nine of ten, but about one magnetic run in fifty ended in another state."}, "notes": ["A learned potential took the relaxation's first steps, and DFT finished it. No distortion of lower symmetry was looked for, except any that an order of spins or orbitals brings, so the crystal may be unstable against one.", "The values with spin–orbit coupling rest on a further run, with no atom moved and the spins started along c. All the others leave it out.", "The hull is built from a list of measured and predicted phases of these elements, in the same method. Most of those were relaxed by a learned potential and then loosely by DFT, which in a few left the potential's cell as it was.", "In our tests the cohesive energies of 22 transition metals missed by 0.4 eV per atom on average, and a compound carries its elements' errors in proportion.", "The states at the Fermi level are averaged over about 0.1 eV.", "A label such as Co1 counts that element's sites, in the structure's order.", "The formation energy is relative to ferromagnetic fcc Co (lower in r²SCAN than its usual form) and fcc Pt.", "Our list of phases has no other structure of this formula, so none was compared.", "r²SCAN puts the magnetic metals Cr, Fe and Co too low in energy beside many of their compounds, so one that has been made can seem unstable, most of all where that element is among its competing phases. In our tests, the formation energies of CoSb, Co₂P, Zr₂Co, HfCo₂, FeGe, FeSi and Cr₃Si lay about 0.1 to 0.2 eV per atom above measured ones, but those of Pt's alloys with Cr or Fe (CrPt₃, FePt, FePt₃ and Fe₃Pt) lay about as far below.", "r²SCAN can give a metal moments that are too large, or that the real one lacks, and can choose the wrong order."], "values": {"formation_energy_eV_per_atom": -0.009, "energy_above_hull_meV_per_atom": 49, "cohesive_energy_eV_per_atom": 4.85, "band_gap_eV": 0.0, "states_at_fermi_level_per_eV_per_atom": 0.81, "unenhanced_sommerfeld_coefficient_mJ_per_K2_per_mol_of_atoms": 1.91, "density_g_per_cm3": 10.9, "volume_Å3_per_atom": 11.57, "magnetic_order": "ferromagnetic", "kind_of_order_is_decided_in_this_method": true, "net_moment_μB_per_formula_unit": 13.81, "formation_energy_with_spin_orbit_eV_per_atom": -0.009, "band_gap_with_spin_orbit_eV": 0.0, "states_at_fermi_level_with_spin_orbit_per_eV_per_atom": 0.81, "dimensions_of_bonding": 3, "is_polar": false, "nearest_neighbours_Å": {"Co–Co": 2.54, "Co–Pt": 2.54}, "neighbours": {"Co1": "12 Co at 2.54 Å [cuboctahedron]", "Co2": "10 Co at 2.54 Å and 2 Pt at 2.54 Å [cuboctahedron]", "Pt": "12 Co at 2.54 Å [cuboctahedron]"}, "lowest_mixture_of_other_formulas": [{"formula": "Co3Pt", "space_group": "P6_3/mmc", "share_of_atoms": 0.5, "formation_energy_eV_per_atom": -0.117, "structure_is_from": "the Materials Project"}, {"formula": "Co", "share_of_atoms": 0.5}], "energy_above_that_mixture_meV_per_atom": 49}, "structure": {"cell": {"a": 7.182}, "sites": [["Co", "4a", 0, 0, 0], ["Co", "24d", 0, 0.25, 0.25], ["Pt", "4b", 0.5, 0.5, 0.5]], "relaxed_in": "r²SCAN", "before_relaxation": {"source": "a calculated one from the Alexandria database", "space_group": "Fm-3m", "cell": {"a": 7.212}, "sites": [["Co", "4a", 0, 0, 0], ["Co", "24d", 0, 0.25, 0.25], ["Pt", "4b", 0.5, 0.5, 0.5]]}}, "notes_on_the_results": {"notes": ["The relaxed crystal is itself among the listed phases, one from Alexandria."]}, "run_times": {"relaxation_and_ground_state": ["The learned potential PET-OMat, first guess at the structure, which DFT may not use (8 atoms): 10 s on 4 vCPUs (Intel Xeon).", "r²SCAN single point, 10 runs: from 6 s (8 atoms, 8×8×8 k-mesh, light settings) to 34 s (16 atoms, 256 k-points, spin-polarised, light settings) on 4 vCPUs, summing to 2.3 min.", "r²SCAN single point, 4 runs (16 atoms, spin-polarised): from 14 s (500 k-points) to 50 s (256 k-points, light settings) on 16 vCPUs (AMD EPYC), summing to 1.8 min.", "r²SCAN relaxation, 2 runs (spin-polarised): 21 s (8 atoms, 432 k-points, 5 steps) and 2.3 min (16 atoms, 242 k-points, 7 steps) on 4 vCPUs (Intel Xeon Platinum 8488C).", "r²SCAN relaxation (8 atoms, 1,024 k-points, spin-polarised, 5 steps): 6 s on 16 vCPUs (AMD EPYC).", "r²SCAN single point, 3 runs (8 atoms, spin-polarised): from 19 s to 48 s (both of those: 8×8×8 k-mesh, light settings) on 4 vCPUs (AMD EPYC), summing to 1.9 min.", "r²SCAN relaxation (8 atoms, 432 k-points, spin-polarised, 2 steps): 38 s on 4 vCPUs (AMD EPYC).", "r²SCAN relaxation (8 atoms, 432 k-points, spin-polarised, 4 steps): 2.9 min on 16 vCPUs (AMD EPYC).", "r²SCAN relaxation, with its SCF unconverged (8 atoms, 432 k-points, spin-polarised): 42 s on 16 vCPUs (AMD EPYC).", "r²SCAN single point with band energies (8 atoms, 1,024 k-points, bands at 96 k-points, spin-polarised): 31 s on 4 vCPUs (Intel Xeon Platinum 8488C).", "r²SCAN single point with density of states (8 atoms, 6×6×6 k-mesh, 12×12×12 k-mesh for the density of states, spin-polarised): 12 s on 4 vCPUs (Intel Xeon 6975P-C).", "r²SCAN+SOC single point with density of states (8 atoms, 6×6×6 k-mesh, 12×12×12 k-mesh for the density of states): 3.8 min on 4 vCPUs (AMD EPYC 9R45).", "Together these used 2.3 vCPU-hours."]}}